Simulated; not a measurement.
{"formula": "Sc2Pt4GaSi", "space_group": "Amm2", "property": "Bader charges", "method": {"name": "r²SCAN, with Bader's analysis of the density", "program": "our DFT code", "known_error": "In our tests on over 100 crystals, our DFT code's and VASP's mean charges of an element differed by 0.01 e in the median, and by about 0.3 e at most, in perchlorates, where our DFT code's match a calculation with all the electrons."}, "notes": ["A Bader charge is not an oxidation state: in a salt it's usually smaller, and in an alloy it also counts how the atoms share the space.", "Our own script averages the atoms' charges, and gives any maximum of the density on a bond between two like atoms of a non-metal or metalloid to those atoms.", "Electrons between the atoms, as in an electride, count as an atom's unless the density has a maximum there.", "The values leave out spin–orbit coupling."], "values": {"mean_charges_e": {"Sc": 1.71, "Pt": -1.19, "Ga": 0.47, "Si": 0.87}, "mean_basin_volumes_Å3": {"Sc": 10.2, "Pt": 21.6, "Ga": 12.1, "Si": 10.7}}, "structure": {"cell": {"a": 7.144, "b": 3.545, "c": 10.216}, "sites": [["Sc", "2a", 0, 0, 0], ["Sc", "2b", 0.5, 0, 0.0819], ["Pt", "4c", 0.2086, 0, 0.6717], ["Pt", "4c", 0.3044, 0, 0.4049], ["Ga", "2a", 0, 0, 0.2789], ["Si", "2b", 0.5, 0, 0.8026]], "relaxed_in": "r²SCAN", "starting_structure": "a calculated one from the Open Quantum Materials Database"}, "ground_state": {"method": "r²SCAN", "program": "our DFT code", "energy_above_hull_meV_per_atom": 6, "magnetic_order": "none"}, "run_times": {"this_property": ["Our DFT code, r²SCAN single point with Bader charges (8 atoms, 750 k-points): 53 s on 4 vCPUs (AMD EPYC)."]}}